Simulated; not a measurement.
{"formula": "Ti5Ru3", "space_group": "P4/mmm", "property": "optical response and colour of a metal", "method": {"name": "r²SCAN", "program": "dft", "known_error": "In our tests on 21 metals, its reflectance near 633 nm missed the measured one by 4 percentage points in the median, but by 19 to 28 in copper, TiN and AuAl₂, and in an earlier test by 38 in VN."}, "notes": ["The spectrum is that of independent particles, without local fields or spin–orbit coupling. The free electrons' damping isn't calculated, but taken as 0.1 eV. The transitions between bands are smeared by 0.1 eV, and their lifetimes, which would smooth peaks and dips, are left out.", "A reflectance is a flat surface's at normal incidence, and the colour is that of its mirror reflection in daylight. They and ε are means over polarisations. The film is free-standing and has that mean ε, and the sunlight is AM1.5G. The sphere is far smaller than the wavelength, and a value for a range is a mean over photon energy.", "The lowest plasmon is taken as the first energy at which ε₁ rises through zero with an ε₂ under 2, or under 5 if that zero is sharp. The strongest peak of energy loss can lie far higher. Over 8 eV ε₁ often grazes zero, so the plasmon can be many eV wide, and another zero could have counted. Its energy hasn't been tested against measurement."], "values": {"unscreened_plasma_energy_of_free_electrons_eV": 3.91, "least_unscreened_plasma_energy_over_polarisations_eV": 2.08, "polarisation_of_plasmon_and_onset": "across c", "lowest_plasmon_eV": 10.35, "interband_onset_eV": null, "reflectance_percent": {"450 nm": 60, "550 nm": 58, "633 nm": 58, "650 nm": 57}, "permittivity_at_633_nm": {"ε1": 16, "ε2": 34}, "interband_ε2": {"0.5 eV": 63, "0.75 eV": 33, "1 eV": 23, "1.25 eV": 26, "1.5 eV": 29, "2 eV": 35, "3 eV": 24, "5 eV": 12}, "colour_CIELAB": {"L*": 81, "a*": 0, "b*": -1, "C*": 1}, "sunlight_absorbed_by_an_opaque_piece_percent": 42, "daylight_through_a_10_nm_film_percent": 12, "width_of_hyperbolic_range_eV": 0.0, "absorption_of_a_small_sphere_in_water_um2_per_um3": {"400 to 700 nm": 8.2, "700 to 1350 nm": 3.8}, "mean_interband_ε2_from_800_to_2500_nm": 31}, "structure": {"cell": {"a": 3.073, "c": 12.664}, "sites": [["Ti", "1a", 0, 0, 0], ["Ti", "2g", 0, 0, 0.2394], ["Ti", "2h", 0.5, 0.5, 0.381], ["Ru", "1b", 0, 0, 0.5], ["Ru", "2h", 0.5, 0.5, 0.1215]], "relaxed_in": "r²SCAN", "starting_structure": "a calculated one from the Alexandria database"}, "ground_state": {"method": "r²SCAN", "program": "dft", "energy_above_hull_meV_per_atom": 8, "magnetic_order": "none"}, "notes_on_the_results": {"notes": ["The free electrons' plasma energy is 3.91 eV (4.6 across c and 2.1 along c). The plasmon is given for light polarised across c, where the crystal conducts best. That polarisation's ε₁ first rises through zero at 0.89 eV, but with an ε₂ of 20 that is too damped to count as a plasmon. The lowest zero that is sharp, or has little loss, is the plasmon at 10.35 eV.", "Up to 8 eV, the mean ε₂ of the transitions between bands has a local peak of 35 at 2.0 eV. For light polarised across c, the ε₂ of the transitions between bands is already over 1 at 0.3 eV, the lowest energy that is looked at, so no onset is given. A clear window, in which it stays under 1 just above the plasmon, is looked for only where the plasmon lies under 5 eV.", "At 633 nm, depending on the polarisation, it reflects 60% across c and 54% along c, a contrast of 6 points.", "The absorption of a small sphere of it in water has no strong, clear peak between 0.5 and 5 eV, but rises to 35 μm² per μm³ by 5 eV. The sphere's plasmon needs ε₁ near −3.5 and a small ε₂.", "From 2.81 eV to 3.65 eV, ε₁ is negative for one polarisation and positive for another, and that is the widest of several such stretches. But to count as hyperbolic it has to be larger in size than ε₂ in both, and no such range is 0.05 eV wide. Within that stretch it comes nearest at 2.88 eV, where ε is −2.5 + 24i across c and 2.7 + 24i along c."]}, "run_times": {"this_property": ["r²SCAN single point with independent-particle optics (8 atoms, 484 k-points, 77 empty bands): 18 min on 4 vCPUs (AMD EPYC)."]}}